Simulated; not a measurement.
{"formula": "AgCuCrF6", "space_group": "C2/c", "property": "band gap and magnetic moments under pressure", "method": {"name": "r²SCAN+U (U = 1 eV on Cr), from cells of slightly less and more volume with the shape and atoms relaxed, at 0 K", "program": "dft", "known_error": "In our tests of r²SCAN on nine mostly stiff crystals without moments, the gap's dE/d ln V was on average 1.0 eV from the measured one and its dE/dP 7 meV per GPa, though a soft crystal's error per GPa can be many times that, and those tests say nothing of a magnet's slopes."}, "notes": ["The remaining notes are on the crystal's structure and ground state.", "r²SCAN+U can choose the wrong magnetic order, or give one to a crystal that really has none."], "caution": "The crystal's structure or ground state is in some doubt; see the notes after the results.", "structure": {"cell": {"a": 5.418, "b": 8.833, "c": 10.276, "beta": 91.46}, "sites": [["Ag", "4a", 0, 0, 0], ["Cu", "4e", 0, 0.3308, 0.25], ["Cr", "4e", 0, 0.6667, 0.25], ["F", "8f", 0.1281, 0.4981, 0.3534], ["F", "8f", 0.1485, 0.1889, 0.8613], ["F", "8f", 0.1936, 0.1778, 0.342]], "relaxed_in": "r²SCAN+U (U = 1 eV on Cr)", "starting_structure": "a calculated one from the Alexandria database"}, "values": {"gap_slope_with_pressure_meV_per_GPa": -64.6, "gap_slope_with_log_volume_eV": 2.87, "least_direct_gap_slope_with_log_volume_eV": 2.86, "log_moment_slope_with_log_volume": 0.07, "hydrostatic_bulk_modulus_GPa": 44.5}, "ground_state": {"method": "r²SCAN+U", "program": "dft", "energy_above_hull_meV_per_atom": 34, "band_gap_eV": 0.86, "magnetic_order": "antiferromagnetic"}, "notes_on_the_results": {"notes": ["With 2% less and more volume (steps of 0.02 in ln V), and the shape and atoms relaxed, in the same magnetic order, the pressure changes by +0.95 and −0.83 GPa, which is a bulk modulus of 44.5 GPa. Each 1% of volume changes a by 0.15%, b by 0.02% and c by 0.83%, and the angles too.", "The r²SCAN+U gap changes by −58 meV when squeezed and by +57 meV when stretched, so dE/d ln V is 2.87 eV and dE/dP is −64.6 meV per GPa.", "The least direct gap changes by −58 meV when squeezed and by +57 meV when stretched, so its dE/d ln V is 2.86 eV and its dE/dP is −64.3 meV per GPa.", "The integral of the spin density's size, which is 0.45 μB per atom, changes by −0.15% when squeezed and by +0.13% when stretched, so d ln m/d ln V is 0.07.", "The remaining notes are on the crystal's structure and ground state.", "The crystal's relaxation began in space group P-31c with 18 atoms in the primitive cell, and didn't keep that symmetry.", "The crystal has moments on Cu, which has no U, and in our tests on such compounds the gap in r²SCAN+U was typically a third of HSE06's."]}, "run_times": {"this_property": ["r²SCAN+U relaxation in a fixed cell, 9 runs (36 atoms, 90 k-points, spin-polarised): from 73 s (1 step) to 2.8 min (5 steps) on 16 vCPUs (AMD EPYC), summing to 19 min.", "r²SCAN+U single point with band energies, 3 runs (36 atoms, 90 k-points, bands at 56 k-points, spin-polarised): 67 to 79 s each on 16 vCPUs (AMD EPYC), summing to 3.7 min.", "Together these used 6.1 vCPU-hours."]}}